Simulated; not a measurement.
{"formula": "BaPTe3", "space_group": "P2_1/c", "property": "infrared spectrum", "method": {"name": "r²SCAN+rVV10, from the harmonic vibrations at Γ and the Born charges, with the response to a field in r²SCAN", "program": "dft", "known_error": "In our tests of r²SCAN on 200 measured infrared and Raman lines of 41 crystals, half of the frequencies were within 1.6% and nine in ten within 7%, soft ones worst, but no intensity was compared with a measurement."}, "notes": ["By symmetry, the optical modes are 15Ag + 15Bg, seen in Raman spectra alone; and 14Au + 13Bu, seen in infrared spectra alone.", "Only a few kinds of bond are examined in naming a mode's motion, so it may also stretch others.", "The lines are at their harmonic, transverse frequencies. Stability away from Γ wasn't calculated. Intensities are areas, averaged over directions and for a mole of the formula as it's written. A relative one has the largest as 100, and is null where symmetry forbids the line. Brackets give the direction of the field that is absorbed. Only the main shares of the kinetic energy are given.", "The values leave out spin–orbit coupling.", "The remaining notes are on the crystal's structure and ground state.", "The gap in r²SCAN+rVV10 is typically 20 to 30% too narrow, by our tests."], "caution": "Some of these results are doubtful; see the notes after them.", "structure": {"cell": {"a": 7.745, "b": 8.346, "c": 13.169, "beta": 124.66}, "sites": [["Ba", "4e", 0.2212, 0.0903, 0.2531], ["P", "4e", 0.1023, 0.6046, 0.0579], ["Te", "4e", 0.1449, 0.1991, 0.9597], ["Te", "4e", 0.2718, 0.7159, 0.9617], ["Te", "4e", 0.3493, 0.5023, 0.2667]], "relaxed_in": "r²SCAN+rVV10", "starting_structure": "a calculated one from the Alexandria database"}, "values": {"infrared_active_lines": 27, "strongest_line_cm-1": 357, "its_intensity_km_per_mol": 65.2, "total_intensity_km_per_mol": 422, "highest_polar_longitudinal_frequency_cm-1": 380, "lines": [{"frequency_cm-1": 38, "symmetry": "Ag", "relative_intensity": null, "raman_active": true, "kinetic_energy": "Te 59%, Ba 40%"}, {"frequency_cm-1": 40, "symmetry": "Bu (⊥ b)", "relative_intensity": 8, "raman_active": false, "kinetic_energy": "Te 77%, Ba 17%", "motion": "shifts P₂Te₆ groups"}, {"frequency_cm-1": 40, "symmetry": "Bg", "relative_intensity": null, "raman_active": true, "kinetic_energy": "Te 73%, Ba 25%", "motion": "turns P₂Te₆ groups"}, {"frequency_cm-1": 43, "symmetry": "Au (∥ b)", "relative_intensity": 2, "raman_active": false, "kinetic_energy": "Te 77%, Ba 15%", "motion": "shifts P₂Te₆ groups"}, {"frequency_cm-1": 44, "symmetry": "Ag", "relative_intensity": null, "raman_active": true, "kinetic_energy": "Te 56%, Ba 43%"}, {"frequency_cm-1": 46, "symmetry": "Au (∥ b)", "relative_intensity": 0, "raman_active": false, "kinetic_energy": "Te 63%, Ba 37%"}, {"frequency_cm-1": 51, "symmetry": "Bg", "relative_intensity": null, "raman_active": true, "kinetic_energy": "Te 61%, Ba 38%"}, {"frequency_cm-1": 53, "symmetry": "Bu (⊥ b)", "relative_intensity": 11, "raman_active": false, "kinetic_energy": "Te 80%, Ba 16%", "motion": "bends P₂Te₆ groups"}, {"frequency_cm-1": 54, "symmetry": "Ag", "relative_intensity": null, "raman_active": true, "kinetic_energy": "Ba 53%, Te 47%"}, {"frequency_cm-1": 57, "symmetry": "Ag", "relative_intensity": null, "raman_active": true, "kinetic_energy": "Te 81%, Ba 17%", "motion": "turns P₂Te₆ groups"}, {"frequency_cm-1": 58, "symmetry": "Bg", "relative_intensity": null, "raman_active": true, "kinetic_energy": "Te 67%, Ba 32%"}, {"frequency_cm-1": 62, "symmetry": "Au (∥ b)", "relative_intensity": 0, "raman_active": false, "kinetic_energy": "Te 88%", "motion": "bends P₂Te₆ groups"}, {"frequency_cm-1": 64, "symmetry": "Bu (⊥ b)", "relative_intensity": 7, "raman_active": false, "kinetic_energy": "Te 68%, Ba 30%"}, {"frequency_cm-1": 65, "symmetry": "Au (∥ b)", "relative_intensity": 2, "raman_active": false, "kinetic_energy": "Te 78%", "motion": "shifts P₂Te₆ groups"}, {"frequency_cm-1": 67, "symmetry": "Bg", "relative_intensity": null, "raman_active": true, "kinetic_energy": "Te 83%, Ba 16%", "motion": "turns P₂Te₆ groups"}, {"frequency_cm-1": 69, "symmetry": "Au (∥ b)", "relative_intensity": 0, "raman_active": false, "kinetic_energy": "Te 75%, Ba 24%", "motion": "bends P₂Te₆ groups"}, {"frequency_cm-1": 69, "symmetry": "Bu (⊥ b)", "relative_intensity": 34, "raman_active": false, "kinetic_energy": "Te 61%, Ba 33%", "motion": "bends P₂Te₆ groups"}, {"frequency_cm-1": 71, "symmetry": "Ag", "relative_intensity": null, "raman_active": true, "kinetic_energy": "Te 91%", "motion": "turns P₂Te₆ groups"}, {"frequency_cm-1": 76, "symmetry": "Bg", "relative_intensity": null, "raman_active": true, "kinetic_energy": "Te 73%, Ba 26%"}, {"frequency_cm-1": 78, "symmetry": "Bu (⊥ b)", "relative_intensity": 15, "raman_active": false, "kinetic_energy": "Te 83%, Ba 17%", "motion": "bends P₂Te₆ groups"}, {"frequency_cm-1": 81, "symmetry": "Bu (⊥ b)", "relative_intensity": 7, "raman_active": false, "kinetic_energy": "Te 82%", "motion": "bends P₂Te₆ groups"}, {"frequency_cm-1": 81, "symmetry": "Au (∥ b)", "relative_intensity": 26, "raman_active": false, "kinetic_energy": "Te 69%, Ba 29%", "motion": "bends P₂Te₆ groups"}, {"frequency_cm-1": 81, "symmetry": "Ag", "relative_intensity": null, "raman_active": true, "kinetic_energy": "Te 82%, Ba 15%", "motion": "bends P₂Te₆ groups"}, {"frequency_cm-1": 82, "symmetry": "Bg", "relative_intensity": null, "raman_active": true, "kinetic_energy": "Ba 51%, Te 48%"}, {"frequency_cm-1": 84, "symmetry": "Au (∥ b)", "relative_intensity": 24, "raman_active": false, "kinetic_energy": "Ba 54%, Te 43%"}, {"frequency_cm-1": 85, "symmetry": "Bg", "relative_intensity": null, "raman_active": true, "kinetic_energy": "Te 93%", "motion": "bends P₂Te₆ groups"}, {"frequency_cm-1": 88, "symmetry": "Au (∥ b)", "relative_intensity": 0, "raman_active": false, "kinetic_energy": "Te 61%, Ba 38%", "motion": "bends P₂Te₆ groups"}, {"frequency_cm-1": 90, "symmetry": "Ag", "relative_intensity": null, "raman_active": true, "kinetic_energy": "Te 85%", "motion": "bends P₂Te₆ groups"}, {"frequency_cm-1": 92, "symmetry": "Ag", "relative_intensity": null, "raman_active": true, "kinetic_energy": "Te 66%, Ba 32%", "motion": "bends P₂Te₆ groups"}, {"frequency_cm-1": 94, "symmetry": "Bu (⊥ b)", "relative_intensity": 32, "raman_active": false, "kinetic_energy": "Te 51%, Ba 47%"}, {"frequency_cm-1": 97, "symmetry": "Au (∥ b)", "relative_intensity": 4, "raman_active": false, "kinetic_energy": "Te 68%, Ba 30%", "motion": "bends P₂Te₆ groups"}, {"frequency_cm-1": 99, "symmetry": "Bg", "relative_intensity": null, "raman_active": true, "kinetic_energy": "Te 52%, Ba 47%"}, {"frequency_cm-1": 100, "symmetry": "Ag", "relative_intensity": null, "raman_active": true, "kinetic_energy": "Te 70%, Ba 29%", "motion": "bends P₂Te₆ groups"}, {"frequency_cm-1": 100, "symmetry": "Au (∥ b)", "relative_intensity": 13, "raman_active": false, "kinetic_energy": "Te 76%, Ba 20%", "motion": "bends P₂Te₆ groups"}, {"frequency_cm-1": 100, "symmetry": "Bu (⊥ b)", "relative_intensity": 81, "raman_active": false, "kinetic_energy": "Te 66%, Ba 33%"}, {"frequency_cm-1": 102, "symmetry": "Bg", "relative_intensity": null, "raman_active": true, "kinetic_energy": "Te 75%, Ba 22%", "motion": "bends P₂Te₆ groups"}, {"frequency_cm-1": 103, "symmetry": "Ag", "relative_intensity": null, "raman_active": true, "kinetic_energy": "Te 76%, Ba 22%", "motion": "bends P₂Te₆ groups"}, {"frequency_cm-1": 103, "symmetry": "Bg", "relative_intensity": null, "raman_active": true, "kinetic_energy": "Te 79%, Ba 19%", "motion": "bends P₂Te₆ groups"}, {"frequency_cm-1": 108, "symmetry": "Bu (⊥ b)", "relative_intensity": 34, "raman_active": false, "kinetic_energy": "Te 59%, Ba 41%"}, {"frequency_cm-1": 112, "symmetry": "Ag", "relative_intensity": null, "raman_active": true, "kinetic_energy": "Te 71%, Ba 28%", "motion": "bends P₂Te₆ groups"}, {"frequency_cm-1": 113, "symmetry": "Bg", "relative_intensity": null, "raman_active": true, "kinetic_energy": "Te 80%, Ba 18%", "motion": "bends P₂Te₆ groups"}, {"frequency_cm-1": 121, "symmetry": "Bu (⊥ b)", "relative_intensity": 3, "raman_active": false, "kinetic_energy": "Te 85%", "motion": "bends P₂Te₆ groups"}, {"frequency_cm-1": 124, "symmetry": "Au (∥ b)", "relative_intensity": 40, "raman_active": false, "kinetic_energy": "Te 83%", "motion": "bends P₂Te₆ groups"}, {"frequency_cm-1": 145, "symmetry": "Bg", "relative_intensity": null, "raman_active": true, "kinetic_energy": "Te 99%", "motion": "stretches P–Te symmetrically"}, {"frequency_cm-1": 146, "symmetry": "Ag", "relative_intensity": null, "raman_active": true, "kinetic_energy": "Te 98%", "motion": "stretches P–Te symmetrically"}, {"frequency_cm-1": 231, "symmetry": "Bu (⊥ b)", "relative_intensity": 39, "raman_active": false, "kinetic_energy": "P 74%, Te 25%", "motion": "stretches P–Te symmetrically"}, {"frequency_cm-1": 234, "symmetry": "Au (∥ b)", "relative_intensity": 41, "raman_active": false, "kinetic_energy": "P 75%, Te 25%", "motion": "stretches P–Te symmetrically"}, {"frequency_cm-1": 355, "symmetry": "Au (∥ b)", "relative_intensity": 0, "raman_active": false, "kinetic_energy": "P 88%", "motion": "stretches P–Te antisymmetrically"}, {"frequency_cm-1": 357, "symmetry": "Bu (⊥ b)", "relative_intensity": 100, "raman_active": false, "kinetic_energy": "P 88%", "motion": "stretches P–Te antisymmetrically"}, {"frequency_cm-1": 371, "symmetry": "Au (∥ b)", "relative_intensity": 33, "raman_active": false, "kinetic_energy": "P 87%", "motion": "stretches P–Te antisymmetrically"}, {"frequency_cm-1": 371, "symmetry": "Bg", "relative_intensity": null, "raman_active": true, "kinetic_energy": "P 92%", "motion": "stretches P–Te antisymmetrically"}, {"frequency_cm-1": 374, "symmetry": "Ag", "relative_intensity": null, "raman_active": true, "kinetic_energy": "P 91%", "motion": "stretches P–Te antisymmetrically"}, {"frequency_cm-1": 378, "symmetry": "Bu (⊥ b)", "relative_intensity": 91, "raman_active": false, "kinetic_energy": "P 88%", "motion": "stretches P–Te antisymmetrically"}, {"frequency_cm-1": 388, "symmetry": "Ag", "relative_intensity": null, "raman_active": true, "kinetic_energy": "P 92%", "motion": "stretches P–Te antisymmetrically"}, {"frequency_cm-1": 393, "symmetry": "Bg", "relative_intensity": null, "raman_active": true, "kinetic_energy": "P 92%", "motion": "stretches P–Te antisymmetrically"}, {"frequency_cm-1": 397, "symmetry": "Ag", "relative_intensity": null, "raman_active": true, "kinetic_energy": "P 99%", "motion": "stretches P–P"}, {"frequency_cm-1": 400, "symmetry": "Bg", "relative_intensity": null, "raman_active": true, "kinetic_energy": "P 98%", "motion": "stretches P–P"}]}, "ground_state": {"method": "r²SCAN+rVV10", "program": "dft", "energy_above_hull_meV_per_atom": 16, "magnetic_order": "none"}, "notes_on_the_results": {"notes": ["The second strongest line, at 378 cm⁻¹, is 91% as strong as the strongest, so a small error could make them change places.", "The Born charges, as means over directions and each element's atoms, are 2.65 for Ba, 1.15 for P and −1.26 for Te. A line's dipole needn't follow from the mean Born charges, since their principal values run from 0.84 to 1.37 for P and from −1.97 to −0.28 for Te."]}, "run_times": {"this_property": ["r²SCAN+rVV10 finite-difference Γ-point phonons with their ground state (20 atoms, 36 k-points): 3.6 min on 16 vCPUs (AMD EPYC).", "r²SCAN DFPT permittivity and Born charges with their ground state (20 atoms, 36 k-points, further k-points of its own for the field's response): 81 s on 16 vCPUs (Intel Xeon).", "Together these used 79 vCPU-minutes."]}}